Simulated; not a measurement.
{"formula": "NaFe(SO4)F", "space_group": "C2/c", "property": "Bader charges", "method": {"name": "r²SCAN+U (U = 2.5 eV on Fe), with Bader's analysis of the density", "program": "our DFT code", "known_error": "In our tests on over 100 crystals, our DFT code's and VASP's mean charges of an element differed by 0.01 e in the median, and by about 0.3 e at most, in perchlorates, where our DFT code's match a calculation with all the electrons."}, "notes": ["A Bader charge is not an oxidation state: in a salt it's usually smaller, and in an alloy it also counts how the atoms share the space.", "Our own script averages the atoms' charges, and gives any maximum of the density on a bond between two like atoms of a non-metal or metalloid to those atoms.", "The remaining notes are on the crystal's structure and ground state.", "In our tests on oxides, the gap in r²SCAN with a U missed measured ones by 0.5 eV on average, and was about as often too wide as too narrow.", "r²SCAN+U can choose the wrong magnetic order, or give one to a crystal that really has none."], "values": {"mean_charges_e": {"Na": 0.91, "Fe": 1.59, "S": 4.07, "O": -1.44, "F": -0.8}, "mean_basin_volumes_Å3": {"Na": 8.7, "Fe": 9.6, "S": 3.5, "O": 15.2, "F": 13.2}}, "structure": {"cell": {"a": 6.648, "b": 8.714, "c": 7.199, "beta": 113.34}, "sites": [["Na", "4e", 0, 0.3389, 0.25], ["Fe", "4a", 0, 0, 0], ["S", "4e", 0, 0.6814, 0.25], ["O", "8f", 0.1107, 0.2208, 0.6495], ["O", "8f", 0.1615, 0.419, 0.9031], ["F", "4e", 0, 0.0881, 0.25]], "relaxed_in": "r²SCAN+U (U = 2.5 eV on Fe)", "starting_structure": "a calculated one from the Materials Project"}, "ground_state": {"method": "r²SCAN+U", "program": "our DFT code", "energy_above_hull_meV_per_atom": 0, "magnetic_order": "antiferromagnetic"}, "run_times": {"this_property": ["Our DFT code, r²SCAN+U single point with Bader charges (32 atoms, 120 k-points, spin-polarised): 45 s on 16 vCPUs (AMD EPYC)."]}}